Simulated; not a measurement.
{"formula": "YNiZn4", "space_group": "P-6m2", "property": "optical response and colour of a metal", "method": {"name": "r²SCAN", "program": "dft", "known_error": "In our tests on 21 metals, its reflectance near 633 nm missed the measured one by 4 percentage points in the median, but by 19 to 28 in copper, TiN and AuAl₂, and in an earlier test by 38 in VN."}, "notes": ["The spectrum is that of independent particles, without local fields or spin–orbit coupling. The free electrons' damping isn't calculated, but taken as 0.1 eV. The transitions between bands are smeared by 0.1 eV, and their lifetimes, which would smooth peaks and dips, are left out.", "A reflectance is a flat surface's at normal incidence, and the colour is that of its mirror reflection in daylight. They and ε are means over polarisations. The film is free-standing and has that mean ε, and the sunlight is AM1.5G. The sphere is far smaller than the wavelength, and a value for a range is a mean over photon energy. The dip is the lowest clear local minimum from 390 to 750 nm, and its place is only rough.", "The lowest plasmon is taken as the first energy at which ε₁ rises through zero with an ε₂ under 2, or under 5 if that zero is sharp. The strongest peak of energy loss can lie far higher. Over 8 eV ε₁ often grazes zero, so the plasmon can be many eV wide, and another zero could have counted. Its energy hasn't been tested against measurement."], "values": {"unscreened_plasma_energy_of_free_electrons_eV": 4.74, "least_unscreened_plasma_energy_over_polarisations_eV": 4.36, "polarisation_of_plasmon_and_onset": "along c", "lowest_plasmon_eV": 12.83, "interband_onset_eV": null, "reflectance_percent": {"450 nm": 45, "550 nm": 49, "633 nm": 52, "650 nm": 54}, "permittivity_at_633_nm": {"ε1": -2.7, "ε2": 14}, "dip_in_reflectance": {"wavelength_nm": 430, "reflectance_percent": 43}, "interband_ε2": {"0.5 eV": 133, "0.75 eV": 39, "1 eV": 21, "1.25 eV": 17, "1.5 eV": 12, "2 eV": 13, "3 eV": 13, "5 eV": 8.8}, "plasmonic_quality_−ε1/ε2_at_633_nm": 0.2, "colour_CIELAB": {"L*": 76, "a*": -1, "b*": 4, "C*": 4}, "sunlight_absorbed_by_an_opaque_piece_percent": 38, "daylight_through_a_10_nm_film_percent": 31, "width_of_hyperbolic_range_eV": 0.0, "absorption_of_a_small_sphere_in_water_um2_per_um3": {"400 to 700 nm": 19, "700 to 1350 nm": 6.9}, "mean_interband_ε2_from_800_to_2500_nm": 34}, "structure": {"cell": {"a": 5.128, "c": 4.15}, "sites": [["Y", "1a", 0, 0, 0], ["Ni", "1c", "1/3", "2/3", 0], ["Zn", "1e", "2/3", "1/3", 0], ["Zn", "3k", 0.4964, 0.5036, 0.5]], "relaxed_in": "r²SCAN", "starting_structure": "a guess, made by putting other elements into another crystal's structure, and relaxing or resizing it with learned potentials"}, "ground_state": {"method": "r²SCAN", "program": "dft", "energy_above_hull_meV_per_atom": 6, "magnetic_order": "none"}, "notes_on_the_results": {"notes": ["The free electrons' plasma energy is 4.74 eV (4.4 across c and 5.4 along c). The plasmon is given for light polarised along c, where the crystal conducts best. That polarisation's ε₁ first rises through zero at 2.81 eV, but with an ε₂ of 8.4 that is too damped to count as a plasmon. The lowest zero that is sharp, or has little loss, is the plasmon at 12.83 eV.", "For light polarised along c, the ε₂ of the transitions between bands is already over 1 at 0.3 eV, the lowest energy that is looked at, so no onset is given. A clear window, in which it stays under 1 just above the plasmon, is looked for only where the plasmon lies under 5 eV.", "At 633 nm, by axis, ε is −0.77 + 14i across c and −6.7 + 14i along c. Depending on the polarisation, it reflects 49% across c and 59% along c, a contrast of 11 points by the unrounded values.", "The absorption of a small sphere of it in water has no strong, clear peak between 0.5 and 5 eV, but rises to 61 μm² per μm³ by 5 eV. The sphere's plasmon needs ε₁ near −3.5 and a small ε₂.", "From 2.03 eV to 2.44 eV, ε₁ is negative for one polarisation and positive for another, and that is the widest of several such stretches. But to count as hyperbolic it has to be larger in size than ε₂ in both, and no such range is 0.05 eV wide. Within that stretch it comes nearest at 2.28 eV, where ε is 0.72 + 15i across c and −3.3 + 13i along c."]}, "run_times": {"this_property": ["r²SCAN single point with independent-particle optics (6 atoms, 891 k-points, 40 empty bands): 15 min on 4 vCPUs (AMD EPYC)."]}}